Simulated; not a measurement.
{"formula": "SrMg2Rh2B", "space_group": "P4/mmm", "property": "Bader charges", "method": {"name": "r²SCAN, with Bader's analysis of the density", "program": "our DFT code", "known_error": "In our tests on over 100 crystals, our DFT code's and VASP's mean charges of an element differed by 0.01 e in the median, and by about 0.3 e at most, in perchlorates, where our DFT code's match a calculation with all the electrons."}, "notes": ["A Bader charge is not an oxidation state: in a salt it's usually smaller, and in an alloy it also counts how the atoms share the space.", "Our own script averages the atoms' charges, and gives any maximum of the density on a bond between two like atoms of a non-metal or metalloid to those atoms.", "Electrons between the atoms, as in an electride, count as an atom's unless the density has a maximum there."], "caution": "Some of these results are doubtful; see the notes after them.", "structure": {"cell": {"a": 4.222, "c": 6.297}, "sites": [["Sr", "1a", 0, 0, 0], ["Mg", "2h", 0.5, 0.5, 0.255], ["Rh", "2e", 0, 0.5, 0.5], ["B", "1b", 0, 0, 0.5]], "relaxed_in": "r²SCAN", "starting_structure": "a calculated one from the Alexandria database"}, "values": {"mean_charges_e": {"Sr": 1.25, "Mg": null, "Rh": -1.38, "B": -0.23}, "mean_basin_volumes_Å3": {"Sr": 21.2, "Mg": 10.3, "Rh": 26.3, "B": 10.7}, "electrons_outside_the_atoms_per_formula_unit": null}, "ground_state": {"method": "r²SCAN", "program": "our DFT code", "energy_above_hull_meV_per_atom": 67, "magnetic_order": "none"}, "notes_on_the_results": {"notes": ["The density has maxima away from the nuclei, whose 0.62 electrons per formula unit belong to no atom.", "Some are so faint that a small change of the density could remove them. Mg has +1.18 e with them and about +0.87 without, so its charge is not settled.", "The basins leave out 6% of the cell, where the density is under 0.001 electrons per bohr³ or belongs to no atom."]}, "run_times": {"this_property": ["Our DFT code, r²SCAN single point with Bader charges (6 atoms, 810 k-points): 16 s on 4 vCPUs (Intel Xeon)."]}}